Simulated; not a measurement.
{"formula": "CaSO4", "space_group": "P2_1/c", "property": "elastic stiffness", "method": {"name": "r²SCAN, from the stresses under strains of about 1% with the atoms relaxed, at 0 K", "program": "dft", "known_error": "In our tests of r²SCAN on semiconductors and insulators without moments, the bulk modulus was typically 6% from the measured one (167 crystals), and the shear modulus 4%, mostly too high (57)."}, "notes": ["The constants are the independent ones, in Voigt's notation, with x along a and y in the plane of a and b.", "The first three moduli are a polycrystal's, as Hill's means of Reuss's and Voigt's bounds, and they give the sound speeds and the Debye temperature. The hydrostatic bulk modulus is a single crystal's, in the limit of zero pressure. The minimum conductivity is Cahill's estimate of what vibrations alone would carry in the same solid fully disordered, at high temperature, and isn't the crystal's.", "An elastically stable crystal can still have unstable vibrations.", "The remaining notes are on the crystal's structure and ground state.", "A real form can lie above another if it is made at high pressure or temperature. DFT can also misrank two forms, as r²SCAN puts rutile above anatase, and hcp Co above bcc.", "The gap in r²SCAN is typically 20 to 30% too narrow, by our tests."], "structure": {"cell": {"a": 6.357, "b": 6.893, "c": 8.092, "beta": 126.53}, "sites": [["Ca", "4e", 0.1847, 0.1555, 0.2809], ["S", "4e", 0.3104, 0.662, 0.1965], ["O", "4e", 0.1306, 0.6678, 0.6205], ["O", "4e", 0.1944, 0.5096, 0.2481], ["O", "4e", 0.3329, 0.6011, 0.0324], ["O", "4e", 0.4214, 0.2096, 0.1253]], "relaxed_in": "r²SCAN", "starting_structure": "a calculated one from the Materials Project"}, "values": {"bulk_modulus_GPa": 76.4, "shear_modulus_GPa": 37.6, "young_modulus_GPa": 96.9, "poisson_ratio": 0.29, "elastically_stable": true, "elastic_constants_GPa": {"C11": 148, "C12": 43.0, "C13": 55.0, "C22": 139, "C23": 51.8, "C33": 111, "C44": 39.2, "C55": 35.6, "C66": 36.3, "C15": 1.4, "C25": -9.6, "C35": -10.9, "C46": -8.0}, "density_g_per_cm3": 3.17, "hydrostatic_bulk_modulus_GPa": 75.3, "bulk_modulus_bounds_GPa": [75.3, 77.4], "shear_modulus_bounds_GPa": [36.5, 38.7], "universal_anisotropy_index": 0.34, "bulk_over_shear_modulus": 2.03, "young_moduli_along_x_y_z_GPa": [116, 111, 77.8], "linear_compressibilities_along_x_y_z_per_TPa": [3.41, 4.23, 5.64], "longitudinal_sound_speed_km_per_s": 6.31, "transverse_sound_speed_km_per_s": 3.44, "mean_sound_speed_km_per_s": 3.84, "debye_temperature_K": 501, "minimum_lattice_thermal_conductivity_W_per_m_K": 1.4}, "measured": ["Measured on CaSO4 (Cmcm): Poisson's ratio 0.273 (295 K, Voigt-Reuss-Hill average of measured elastic constants).", "Measured on CaSO4 (anhydrite, Cmcm): Poisson's ratio 0.28.", "Measured on CaSO4 (anhydrite, Cmcm): Poisson's ratio 0.26.", "Measured on CaSO4 (anhydrite, Cmcm): Young's modulus 79 GPa.", "Measured on CaSO4 (Cmcm): bulk modulus 54.9 GPa (295 K, Voigt-Reuss-Hill average of measured elastic constants).", "Measured on CaSO4 (anhydrite): bulk modulus 54.9 GPa (298 K, adiabatic, isotropic average).", "Measured on CaSO4 (orthorhombic, Cmcm): bulk modulus 52.2 GPa (single crystal, 298 K, Reuss value from single-crystal elastic constants).", "Measured on CaSO4 (orthorhombic, Cmcm): density 2.96 g/cm³ (298 K).", "Measured on CaSO4 (CaSO4 II (anhydrite), Cmcm): density 2.96 g/cm³.", "Measured on CaSO4 (Cmcm): longitudinal speed of sound 5.63 km/s (from the bulk and shear moduli).", "Measured on CaSO4 (anhydrite, Cmcm): longitudinal speed of sound 5.64 km/s (isotropic polycrystalline average).", "Measured on CaSO4 (anhydrite, Cmcm): longitudinal speed of sound 5640 m/s, or 5.64 km/s.", "Measured on CaSO4 (anhydrite): shear modulus 29.3 GPa (single crystal, 298 K, isotropic aggregate value).", "Measured on CaSO4 (anhydrite, Cmcm): shear modulus 33.6 GPa.", "Measured on CaSO4 (anhydrite, Cmcm): transverse speed of sound 3.4 km/s.", "Measured on CaSO4 (anhydrite, Cmcm): transverse speed of sound 3.37 km/s (isotropic polycrystalline average)."], "ground_state": {"method": "r²SCAN", "program": "dft", "energy_above_hull_meV_per_atom": 14, "magnetic_order": "none"}, "notes_on_the_results": {"notes": ["The remaining notes are on the crystal's structure and ground state.", "The crystal lies 14 meV per atom above another structure of this formula, a measured one (COD 9017811) in space group Cmcm."]}, "run_times": {"this_property": ["r²SCAN relaxation in a fixed cell for the elastic constants, 6 runs (24 atoms, 72 k-points): from 27 s to 86 s (both of those: 5 steps) on 4 vCPUs, summing to 5.6 min.", "r²SCAN relaxation in a fixed cell for the elastic constants, 3 runs (24 atoms, 72 k-points): from 15 s (1 step) to 34 s (5 steps) on 16 vCPUs, summing to 65 s.", "Together these used 40 vCPU-minutes."]}}